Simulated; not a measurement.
{"formula": "CaYAgSe3", "space_group": "Cmcm", "property": "effective masses", "method": {"name": "r²SCAN without spin–orbit coupling or phonons, as the bare bands' conductivity masses, averaged over each edge's carriers at 300 K", "program": "The DFT code and BoltzTraP2 26.3.1", "known_error": "In our tests against HSE06 with spin–orbit coupling, r²SCAN's mean masses were 8% off for the electrons of 12 semiconductors and 13% off for the holes of nine, which were mostly too light."}, "notes": ["A carrier's mass is the harmonic mean over directions.", "The distance to the next band is the least at one k-point, among the states within 0.1 eV of the edge.", "Coordinates of k are in the reciprocal axes of the conventional cell.", "The remaining notes are on the crystal's structure and ground state.", "r²SCAN puts Cu's and Ag's filled d levels too high, so such a compound's gap is typically 0.6 to 1.1 eV too narrow, and can close."], "values": {"electron_mass_mₑ": 0.81, "electron_masses_by_direction_mₑ": {"along a": 0.42, "along c": 1.4, "along b": 1.7}, "electron_density_of_states_mass_mₑ": 1.0, "effective_density_of_conduction_states_at_300_K_per_cm3": 2.6e+19, "conduction_bottom_at": "zone-boundary point k = (0, 1, 0)", "distance_to_the_next_conduction_band_eV": 0.13, "hole_mass_mₑ": 0.75, "hole_masses_by_direction_mₑ": {"along c": 0.36, "along a": 1.4, "along b": 1.9}, "hole_density_of_states_mass_mₑ": 0.94, "effective_density_of_valence_states_at_300_K_per_cm3": 2.3e+19, "valence_top_at": "Γ", "distance_to_the_next_valence_band_eV": 0.05}, "structure": {"cell": {"a": 4.077, "b": 13.495, "c": 10.726}, "sites": [["Ag", "4c", 0, 0.4777, 0.25], ["Ca", "4c", 0, 0.7607, 0.25], ["Y", "4a", 0, 0, 0], ["Se", "4c", 0, 0.1007, 0.25], ["Se", "8f", 0, 0.3567, 0.0624]], "relaxed_in": "r²SCAN", "starting_structure": "a calculated one from the Alexandria database"}, "ground_state": {"method": "r²SCAN", "program": "dft", "energy_above_hull_meV_per_atom": 61, "magnetic_order": "none"}, "run_times": {"this_property": ["r²SCAN single point with band energies (12 atoms, 48 k-points, bands at 42 k-points): 26 s on 4 vCPUs (Intel Xeon).", "r²SCAN single point with band energies, 5 runs (12 atoms, 48 k-points): from 9 s (bands at 247 k-points) to 15 s (bands at 72 k-points) on 16 vCPUs, summing to 60 s.", "BoltzTraP2, band interpolation and Boltzmann transport (12 atoms, 6 bands, 479 irreducible k-points): 16 s on 4 vCPUs (AMD EPYC).", "Together these used 19 vCPU-minutes."]}}